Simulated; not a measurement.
{"formula": "CoRh5", "space_group": "P2/m", "property": "Bader charges", "method": {"name": "r²SCAN, with Bader's analysis of the density", "program": "our DFT code", "known_error": "In our tests on over 100 crystals, our DFT code's and VASP's mean charges of an element differed by 0.01 e in the median, and by about 0.3 e at most, in perchlorates, where our DFT code's match a calculation with all the electrons."}, "notes": ["Sites are numbered by element in the order of the structure's list, and are given only where an element's atoms differ by 0.05 e or more.", "A Bader charge is not an oxidation state: in a salt it's usually smaller, and in an alloy it also counts how the atoms share the space.", "Our own script averages the atoms' charges, and gives any maximum of the density on a bond between two like atoms of a non-metal or metalloid to those atoms.", "Electrons between the atoms, as in an electride, count as an atom's unless the density has a maximum there.", "The remaining notes are on the crystal's structure and ground state.", "r²SCAN puts the magnetic metals Cr, Fe and Co too low in energy beside many of their compounds, so one that has been made can seem unstable, most of all where that element is among its competing phases.", "r²SCAN can give a metal moments that are too large, or that the real one lacks, and can choose the wrong order."], "values": {"mean_charges_e": {"Co": 0.46, "Rh": -0.09}, "charges_of_unlike_sites_e": {"Rh1": -0.15, "Rh2": -0.05, "Rh3": -0.1}, "mean_basin_volumes_Å3": {"Co": 10.4, "Rh": 14.0}}, "structure": {"cell": {"a": 4.61, "b": 2.672, "c": 6.514, "beta": 90.21}, "sites": [["Co", "1a", 0, 0, 0], ["Rh", "1e", 0.5, 0.5, 0], ["Rh", "2m", 0.3326, 0, 0.6695], ["Rh", "2n", 0.1638, 0.5, 0.3265]], "relaxed_in": "r²SCAN", "starting_structure": "a calculated one from the Alexandria database"}, "ground_state": {"method": "r²SCAN", "program": "our DFT code", "energy_above_hull_meV_per_atom": 30, "magnetic_order": "antiferromagnetic"}, "run_times": {"this_property": ["Our DFT code, r²SCAN single point with Bader charges (12 atoms, 560 k-points, spin-polarised): 56 s on 16 vCPUs (Intel Xeon)."]}}